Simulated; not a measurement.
{"formula": "Sc6Co16Si7", "space_group": "Fm-3m", "property": "relaxed structure and formation energy", "method": {"name": "r²SCAN", "program": "dft", "known_error": "On magnetic metals in our tests, it missed measured formation enthalpies by 0.08 eV per atom and volumes by 2% on average. Its competing phases and elements may have used one too. Put on one zero, their energies agreed within 0.13 meV per atom in nine of ten, but about one magnetic run in fifty ended in another state."}, "notes": ["A learned potential took the relaxation's first steps, and DFT finished it. No distortion of lower symmetry was looked for, except any that an order of spins or orbitals brings, so the crystal may be unstable against one.", "The hull is built from a list of measured and predicted phases of these elements, in the same method. Most of those were relaxed by a learned potential and then loosely by DFT, which in a few left the potential's cell as it was.", "In our tests the cohesive energies of 22 transition metals missed by 0.4 eV per atom on average, and a compound carries its elements' errors in proportion.", "The states at the Fermi level are averaged over about 0.1 eV.", "A label such as Co1 counts that element's sites, in the structure's order.", "The formation energy is relative to hcp Sc (ferromagnetic in r²SCAN, unlike the real metal; the moments lower it by about 40 meV per atom), ferromagnetic fcc Co (lower in r²SCAN than its usual form) and diamond Si.", "Our list of phases has no other structure of this formula, so none was compared.", "r²SCAN puts the magnetic metals Cr, Fe and Co too low in energy beside many of their compounds, so one that has been made can seem unstable, most of all where that element is among its competing phases. In our tests, the formation energies of CoSb, Co₂P, Zr₂Co, HfCo₂, FeGe, FeSi and Cr₃Si lay about 0.1 to 0.2 eV per atom above measured ones, but those of Pt's alloys with Cr or Fe (CrPt₃, FePt, FePt₃ and Fe₃Pt) lay about as far below.", "r²SCAN can give a metal moments that are too large, or that the real one lacks, and can choose the wrong order."], "structure": {"cell": {"a": 11.363}, "sites": [["Sc", "24e", 0.2838, 0, 0], ["Co", "32f", 0.1205, 0.1205, 0.1205], ["Co", "32f", 0.3266, 0.3266, 0.3266], ["Si", "4a", 0, 0, 0], ["Si", "24d", 0, 0.25, 0.25]], "relaxed_in": "r²SCAN", "before_relaxation": {"source": "a calculated one from the Materials Project", "space_group": "Fm-3m", "cell": {"a": 11.41}, "sites": [["Sc", "24e", 0.2872, 0, 0], ["Co", "32f", 0.1204, 0.1204, 0.1204], ["Co", "32f", 0.3264, 0.3264, 0.3264], ["Si", "4a", 0, 0, 0], ["Si", "24d", 0, 0.25, 0.25]]}}, "values": {"formation_energy_eV_per_atom": -0.541, "energy_above_hull_meV_per_atom": 0, "cohesive_energy_eV_per_atom": 5.11, "band_gap_eV": 0.0, "states_at_fermi_level_per_eV_per_atom": 0.67, "unenhanced_sommerfeld_coefficient_mJ_per_K2_per_mol_of_atoms": 1.58, "density_g_per_cm3": 6.38, "volume_Å3_per_atom": 12.65, "magnetic_order": "antiferromagnetic", "kind_of_order_is_decided_in_this_method": true, "net_moment_μB_per_formula_unit": 0.0, "dimensions_of_bonding": 3, "is_polar": false, "nearest_neighbours_Å": {"Co–Si": 2.32, "Sc–Co": 2.68}, "neighbours": {"Sc": "8 Co (4 at 2.68 and 4 at 2.83 Å), 4 Si at 2.87 Å and 4 Sc at 3.47 Å [1 more Si at 3.23 Å]", "Co1": "4 Si (1 at 2.37 and 3 at 2.49 Å), 6 Co (3 at 2.49 and 3 at 2.74 Å) and 3 Sc at 2.68 Å", "Co2": "3 Si at 2.32 Å, 6 Co (3 at 2.46 and 3 at 2.49 Å) and 3 Sc at 2.83 Å [icosahedron]", "Si1": "8 Co at 2.37 Å [cube]", "Si2": "8 Co (4 at 2.32 and 4 at 2.49 Å) and 4 Sc at 2.87 Å [icosahedron]"}, "lowest_mixture_of_other_formulas": [{"formula": "ScCoSi", "space_group": "Pnma", "share_of_atoms": 0.517, "formation_energy_eV_per_atom": -0.785, "structure_is_from": "the Materials Project"}, {"formula": "Co", "share_of_atoms": 0.31}, {"formula": "ScCo2Si2", "space_group": "I4/mmm", "share_of_atoms": 0.172, "formation_energy_eV_per_atom": -0.72, "structure_is_from": "the Materials Project"}], "energy_above_that_mixture_meV_per_atom": -11}, "notes_on_the_results": {"notes": ["The relaxed crystal is itself among the listed phases, one from the Materials Project, and the Materials Project or the COD lists a sample in its space group."]}, "run_times": {"relaxation_and_ground_state": ["The learned potential PET-OMat, first guess at the structure, which DFT may not use (29 atoms): 12 s on 4 vCPUs (AMD EPYC).", "r²SCAN single point, 3 runs (29 atoms): from 19 s (5×5×5 k-mesh, light settings) to 24 s (3×3×3 k-mesh, spin-polarised) on 4 vCPUs (AMD EPYC), summing to 65 s.", "r²SCAN single point, 9 runs (spin-polarised): from 11 s (29 atoms, 128 k-points, light settings) to 67 s (58 atoms, 64 k-points, light settings) on 16 vCPUs (AMD EPYC), summing to 4.9 min.", "r²SCAN relaxation, 5 runs (29 atoms, 5×5×5 k-mesh, spin-polarised): from 27 s to 1.7 min (both of those: 5 steps) on 16 vCPUs (AMD EPYC), summing to 4.5 min.", "r²SCAN single point, 52 runs (spin-polarised, light settings): from 42 s to 13 min (both of those: 29 atoms, 5×5×5 k-mesh) on 16 vCPUs (AMD EPYC), summing to 3.3 h.", "r²SCAN single point, 7 runs (spin-polarised, light settings): from 97 s to 18 min (both of those: 58 atoms, 64 k-points) on 32 vCPUs, summing to 60 min.", "r²SCAN single point, with its SCF unconverged, 6 runs (spin-polarised, light settings): from 8.3 min to 18 min (both of those: 29 atoms, 5×5×5 k-mesh) on 16 vCPUs (AMD EPYC), summing to 72 min.", "r²SCAN single point with band energies (29 atoms, 6×6×6 k-mesh, bands at 29 k-points, spin-polarised): 54 s on 16 vCPUs (AMD EPYC).", "Together these used 106 vCPU-hours."]}}